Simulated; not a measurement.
{"formula": "Rb2K2HgSb2", "space_group": "R-3m", "property": "band gap", "method": {"name": "HSE06, without phonons or spin–orbit coupling, but for the values that name the coupling", "program": "dft", "known_error": "In our tests on 150 semiconductors to which it gave 1 to 4 eV, HSE06 missed the measured gap by 0.3 eV on average, and was up to about 1 eV too narrow in ionic ones."}, "notes": ["The change that spin–orbit coupling makes to the gap is from HSE06 made self-consistent with it.", "In our tests on 16 gaps under 4 eV, HSE06 with the coupling was 0.2 eV narrower than measured on average, and it can be 1 eV narrower in an ionic crystal.", "Coordinates of k are in the reciprocal axes of the conventional cell."], "values": {"band_gap_eV": 1.46, "gap_type": "indirect", "valence_top_at": "zone-boundary point k = (0, 0.5, 1)", "conduction_bottom_at": "Γ", "least_direct_gap_eV": 1.57, "least_direct_gap_at": "Γ", "band_gap_with_spin_orbit_eV": 1.4, "gap_type_with_spin_orbit": "direct, or nearly so", "least_direct_gap_with_spin_orbit_eV": 1.4}, "structure": {"cell": {"a": 6.111, "c": 29.489}, "sites": [["Rb", "6c", 0, 0, 0.3818], ["K", "6c", 0, 0, 0.208], ["Hg", "3a", 0, 0, 0], ["Sb", "6c", 0, 0, 0.0902]], "relaxed_in": "r²SCAN+rVV10", "starting_structure": "a calculated one from the Open Quantum Materials Database"}, "ground_state": {"method": "r²SCAN+rVV10", "program": "dft", "energy_above_hull_meV_per_atom": 0, "band_gap_eV": 1.17, "band_gap_with_spin_orbit_eV": 1.11, "magnetic_order": "none"}, "run_times": {"this_property": ["HSE06 single point with band energies (7 atoms, 49 k-points, bands at 5 k-points): 14 s on 16 vCPUs (AMD EPYC).", "HSE06 single point (7 atoms, 16 k-points): 8 s on 16 vCPUs (Intel Xeon).", "HSE06+SOC single point (7 atoms, 16 k-points): 25 s on 16 vCPUs (AMD EPYC).", "Together these used 13 vCPU-minutes."]}}